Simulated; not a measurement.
{"formula": "RbClO3", "space_group": "R3m", "property": "the optical frequencies, with the atoms that move in each", "method": {"name": "lattice dynamics at Γ, starting from the crystal as relaxed in PBE", "program": "our DFT code", "run_in": "PBE", "as_run": ["Our DFT code calculated the vibrations at Γ by perturbation theory in PBE, for the relaxed crystal."], "in_general": "The harmonic frequencies at the zone centre of the primitive cell are calculated in the ground state's own method and magnetic order, for a metal or an insulator. They leave out the longitudinal shift, anharmonicity and the rest of the zone, so they can't show that a crystal is stable. Against 15 or more crystals' measurements, r²SCAN's and HSE06's highest frequency was typically 2 or 3% off, more if soft. Our DFT code gives the force constants, or VASP the forces on displaced atoms, from which our own scripts take them. The scripts impose the crystal's symmetry and the acoustic sum rule, and find the modes."}, "notes": ["Our DFT code calculated the vibrations at Γ by perturbation theory in PBE, for the relaxed crystal."], "values": {"lowest_optical_vibration_at_Γ_in_cm⁻¹": 73, "highest_vibration_at_Γ_without_the_longitudinal_shift_in_cm⁻¹": 905}, "structure": {"cell": {"a": 6.046, "c": 9.524}, "sites": [["Rb", "3a", 0, 0, 0], ["Cl", "3a", 0, 0, 0.4919], ["O", "9b", 0.1341, 0.8659, 0.4326]], "relaxed_in": "PBE", "starting_structure": "a measured one from the Crystallography Open Database"}, "notes_on_the_results": {"notes": ["Optical vibrations at Γ in cm⁻¹, each with the element that has the largest share of its kinetic energy: 73 (49% Rb), 80 (100% O), 84 (×2, 49% Rb), 115 (×2, 95% O), 449 (×2, 88% O), 574 (70% O), 894 (72% O), 905 (×2, 60% O). In a polar crystal these are the transverse frequencies.", "Each element's frequency in cm⁻¹, if one of its atoms moved in every primitive cell, all in step, with the other atoms held, as a root mean square over sites and directions: Rb 57, Cl 583 and O 494. The root mean square of all the frequencies at Γ, with the three acoustic ones as zero, is 464 cm⁻¹."]}, "run_times": {"this_calculation": ["Our DFT code, PBE DFPT Γ-point phonons with their ground state (5 atoms, 108 k-points): 18 s on 4 vCPUs (Intel Xeon)."]}}